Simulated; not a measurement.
{"what": "Modifying a surface, as before an etch: O replaced by 2 F, on bare α-MoO₃(010)", "coverage": "9 exchanges in the cell, which is 7.0 per nm², or 1 for each (1×1) cell of the unreconstructed face", "series": "The coverage changes, through 1, 2, 4, 7, 9 and 14 in the cell.", "method": "Plane-wave PAW DFT in our DFT code, with a smooth cutoff centred on 570 eV, a Γ-centred 2×2 mesh, a dipole correction, and Gaussian smearing of 0.02 eV, extrapolated to zero. Slabs and gases were relaxed in r²SCAN+rVV10. RPBE, rev-vdW-DF2 and HSE06 are single points on the r²SCAN+rVV10 structures and lattice, and of those only rev-vdW-DF2 has dispersion. The cell keeps the untreated lattice, so a modified layer can be strained. Energies have no zero-point, thermal or spin–orbit terms, and none is a barrier. Each slab's energy had a search for lower electronic states, spin-polarised ones included (a lighter one in HSE06). Each gas is the lowest of a few shapes, in each functional's own lowest spin, which needn't be the measured ground state.", "starting_surface": "Mo₁₈O₅₄, over 129.2 Å². The slab was cut from the bulk crystal, with one double layer of octahedra, of which the lower Mo and two in three of their O are held. The face's indices are those of the setting Pbnm. The slab is one sheet, which is too thin for a step that removes Mo.", "search": "Basin hopping with short anneals, on the learned potentials PET-MAD-XS and PET-MAD-S (1.6), which have no spin, tried 26,307 structures, with the added atoms on the surface, in its bonds and beneath it. From the lowest, 200 more were tried on another learned potential. The lowest structures at a neighbouring coverage (after a further search) and with other added elements were also tried here, first on a learned potential. The surface's own atoms could move, but none was added or lost beyond the exchange, which fixes only the net composition. A structure didn't count if a molecule had come off, if two like added atoms had bonded, if one lay among the held atoms, or if it stood over 6 Å above the starting top. DFT calculated 19 of them and relaxed 15, with PET-MAD-S choosing the optimiser's steps. The lowest in this cell needn't be the real surface's form, nor one that it can reach.", "known_errors": "This surface's values haven't been checked against measurements. On elemental metals, r²SCAN+rVV10 overbound 14 measured adatoms by a mean 12% of their bonds (0.41 eV), and RPBE erred by 5%. Against nine measured enthalpies of reactions among main-group gases, the bare electronic energies were off by a mean 2% (0.16 eV) in r²SCAN+rVV10, 8% in RPBE, 5% in rev-vdW-DF2 and 2% in HSE06. Against four of tungsten's fluorides, which also lack spin–orbit coupling, r²SCAN+rVV10 overbound by a mean 7% (0.9 eV). Removal energies haven't been checked against measurements, and aren't etch rates. They can jump by several eV between coverages, with how well the hole heals. Of about 1,600 whose remaining atoms another calculation also reached, a fifth were over 10% lower with the rest in its lowest known form. RPBE's removal energies can be far below the others'. In one test each on Si, TiN and HfO₂, relaxing the slabs in RPBE at its own volume raised them by 1, 5 and 19% (up to 0.65 eV), which closed under a fifth of that difference. A second search, twice as hard and from another seed, ended over 0.05 eV a cell above or below the first in 3 of 78 plain overlayers, and in 33 of 76 rebuilt layers. Those 33 differed by a median 3% of the mean reaction energy (0.04 eV), and four by over 10%. On the same structures and one k-point, VASP differed from our DFT code by a mean 0.7% in both 173 reaction energies (0.01 eV) and 100 removal energies (0.03 eV). Lower structures can still have been missed. A rebuilt layer's shift of levels depends on the structure that its search ended in, which all the methods share. In 76 such layers a second search moved it by a mean 22% (0.24 eV) in r²SCAN+rVV10, and by up to 2 eV, with a change of sign. It moved 78 plain overlayers' shifts by a mean 4%, and seven of those by 0.05 to 0.5 eV.", "lowest_structure_in_r²SCAN+rVV10": "Back bonds broken in the cell, besides those of the atoms that were exchanged: 6. Added atoms that lie beneath a neighbour: 3. Atoms other than H, N, O, S and halogens that lie over 1.2 Å from the starting places that they best match: 6 Mo (up to 4.2 Å; 3 lifted by over 1.5 Å, and at most 4.1). The added atoms have parted a group of 9 of its own atoms from the rest, so which atom came from where is unsure.", "reaction_energies_eV (negative is downhill)": [{"reaction": "O(surface) + 2 HF(g) → 2 F(surface) + H₂O(g)", "mean_from_the_starting_surface": {"r²SCAN+rVV10": -0.47, "RPBE": -0.63, "rev-vdW-DF2": -0.39, "HSE06": -0.44}, "methods_on_its_sign": "they agree", "mean_from_7_to_9_in_the_cell": {"r²SCAN+rVV10": -0.46, "RPBE": -1.38, "rev-vdW-DF2": -0.51, "HSE06": -0.86}}, {"reaction": "O(surface) + F₂(g) → 2 F(surface) + 1/2 O₂(g)", "mean_from_the_starting_surface": {"r²SCAN+rVV10": -3.61, "RPBE": -3.66, "rev-vdW-DF2": -3.38, "HSE06": -3.64}, "methods_on_its_sign": "they agree"}], "the_modified_layer": {"about": "All in r²SCAN+rVV10, as means over each group. For the surface's own atoms, two numbers are the values before and after the modification. Bonds are judged by distance. A back bond joins two of the starting surface's atoms, other than H and terminal groups, and counts as broken once it's 25% longer or another atom has gone into it. ICOHP (more negative for a stronger covalent bond, and not a bond energy) and the bond order ICOBI come from our DFT code's own, still provisional projection, and compare only between bonds of the same elements. Bader's charges are left out where their basins are in doubt. Löwdin's depend on the projection, and show only trends.", "added_atoms": [{"atoms": "12 F, bonded to 1 Mo", "height_over_those_Å": -0.2, "Bader_charge_e": -0.6, "Löwdin_charge_e": -0.4, "F–Mo": {"length_Å": 1.864, "range_Å": [1.83, 1.9], "ICOHP_eV": -5.65, "ICOBI": 0.71}}, {"atoms": "3 F, bonded to 2 Mo", "height_over_those_Å": 0.85, "Bader_charge_e": -0.68, "Löwdin_charge_e": -0.48, "F–Mo": {"length_Å": 2.12, "range_Å": [1.96, 2.28], "ICOHP_eV": -2.93, "ICOBI": 0.33}}, {"atoms": "3 F, bonded to 2 Mo, with at least one of those over 0.6 Å above it", "height_over_those_Å": -0.9, "Bader_charge_e": -0.67, "Löwdin_charge_e": -0.47, "F–Mo": {"length_Å": 2.136, "range_Å": [1.94, 2.34], "ICOHP_eV": -2.95, "ICOBI": 0.34}}], "lowest_and_highest_added_atom_over_the_starting_top_Å": [-2.12, 2.14], "mean_distance_to_the_nearest_like_added_atom_Å": {"F": 2.69}, "the_surface's_atoms": [{"atoms": "3 Mo, bonded to 2 F of the added atoms", "rise_Å": -0.01, "Bader_charge_e": [2.8, 2.88], "change_of_Löwdin_charge_e": 0.1, "back_bonds_an_atom": {"before": 4.0, "kept": 2.0, "lost_in_the_exchange": 2.0, "new": {"O": 1.0}}, "kept_back_bonds": {"to": "O", "length_Å": [1.965, 1.961], "ICOHP_eV": [-5.96, -6.1], "ICOBI": [0.861, 0.891]}}, {"atoms": "3 Mo, bonded to 3 F of the added atoms", "rise_Å": 1.28, "Bader_charge_e": [2.8, 2.91], "change_of_Löwdin_charge_e": 0.15, "back_bonds_an_atom": {"before": 4.0, "kept": 3.0, "lost_in_the_exchange": 1.0}, "kept_back_bonds": {"to": "O", "length_Å": [1.956, 1.869], "ICOHP_eV": [-5.71, -7.82], "ICOBI": [0.803, 1.215]}}, {"atoms": "3 lifted Mo, bonded to 3 F of the added atoms", "rise_Å": 4.11, "Bader_charge_e": [2.8, 2.88], "change_of_Löwdin_charge_e": 0.14, "back_bonds_an_atom": {"before": 4.0, "kept": 1.0, "broken": 2.0, "lost_in_the_exchange": 1.0}, "kept_back_bonds": {"to": "O", "length_Å": [2.18, 1.743], "ICOHP_eV": [-2.73, -9.25], "ICOBI": [0.293, 1.47]}}], "broken_back_bonds_in_the_cell": 6}, "levels_eV": {"about": "The edges are the highest filled and lowest empty levels on the mesh, from the vacuum over the top face. The whole slab's are often states of its untreated back, so the upper half's take only levels with a third or more of their weight above about the starting slab's middle, and can jump by 1 eV or more as a level crosses that share. They are a thin slab's, which may be surface states, and aren't the bulk's ionisation energy or electron affinity.", "edges": {"r²SCAN+rVV10": {"before": {"whole_slab": [-8.9, -6.58], "upper_half": [-8.9, -6.58]}, "after": {"whole_slab": [-6.95, -5.79], "upper_half": [-8.19, -5.79]}}, "HSE06": {"before": {"whole_slab": [-9.62, -6.35], "upper_half": [-9.62, -6.35]}, "after": {"whole_slab": [-7.59, -5.5], "upper_half": [-8.96, -5.5]}}}, "rise_of_the_vacuum_level_over_the_held_atoms'_potential": {"r²SCAN+rVV10": -1.8, "RPBE": -1.71, "rev-vdW-DF2": -1.73, "HSE06": -1.85}}, "other_structures": {"others_that_r²SCAN+rVV10_relaxed_to_within_0.01_to_0.2_eV_a_cell": 6}, "structure": {"about": "Relaxed in r²SCAN+rVV10, in Cartesian Å, and without its 9 deepest atoms.", "cell": [[11.036, 0.0, 0.0], [0.0, 11.71, 0.0], [0.0, 0.0, 26.0]], "added": ["F 10.07 3.65 10.36", "F 10.07 11.45 10.36", "F 10.07 7.55 10.36", "F 6.45 3.65 10.11", "F 6.46 7.55 10.11", "F 6.46 11.45 10.11", "F 8.15 3.59 8.36", "F 8.15 11.40 8.36", "F 8.15 7.50 8.36", "F 4.56 3.60 8.23", "F 4.56 7.50 8.23", "F 4.56 11.40 8.23", "F 10.13 7.80 6.14", "F 10.13 11.70 6.14", "F 10.13 3.90 6.14", "F 2.74 3.90 6.10", "F 2.74 11.70 6.10", "F 2.74 7.80 6.10"], "others": ["O 8.14 3.47 12.32", "O 8.14 7.37 12.32", "O 8.14 11.27 12.32", "Mo 8.30 3.32 10.68", "Mo 8.30 7.23 10.67", "Mo 8.30 11.13 10.67", "O 8.26 1.60 10.41", "O 8.26 5.50 10.41", "O 8.26 9.41 10.41", "O 0.95 4.01 8.21", "O 0.95 0.10 8.21", "O 0.95 7.91 8.21", "O 6.35 5.64 8.09", "O 6.35 1.74 8.08", "O 6.36 9.54 8.08", "Mo 6.31 3.92 7.85", "Mo 6.31 0.02 7.84", "Mo 6.31 7.83 7.84", "Mo 0.92 4.22 6.56", "Mo 0.92 0.32 6.56", "Mo 0.92 8.12 6.56", "O 0.92 9.84 6.37", "O 0.92 2.04 6.37", "O 0.92 5.94 6.37", "O 6.41 3.76 6.18", "O 6.41 7.66 6.18", "O 6.41 11.56 6.18", "O 0.91 7.80 4.32", "O 0.91 11.71 4.32", "O 0.91 3.90 4.32", "O 8.29 11.67 4.11", "O 8.29 3.86 4.11", "O 8.29 7.77 4.11", "O 4.57 11.67 4.10", "O 4.57 3.87 4.10", "O 4.57 7.77 4.10", "O 2.75 1.87 3.88", "O 2.75 5.77 3.88", "O 2.75 9.67 3.88", "O 6.43 1.87 3.88", "O 6.43 5.77 3.88", "O 6.43 9.67 3.88", "O 10.11 1.87 3.88", "O 10.11 5.77 3.88", "O 10.11 9.67 3.88", "Mo 2.75 3.60 3.66", "Mo 2.75 7.51 3.66", "Mo 2.75 11.41 3.66", "Mo 6.43 3.60 3.66", "Mo 6.43 7.51 3.66", "Mo 6.43 11.41 3.66", "Mo 10.11 3.60 3.66", "Mo 10.11 7.51 3.66", "Mo 10.11 11.41 3.66"]}, "beyond_DFT": {"method": "The RPA is exact exchange and the random-phase approximation's correlation on PBEsol's orbitals, in our DFT code, as single points without spin on the r²SCAN+rVV10 structures, and rSE adds renormalised single excitations. The slabs have one shifted k-point, or 2×2 where that needed a large correction, and 10 Å or more of vacuum, and the response a cutoff of 200 eV, with our DFT code's own corrections for the mesh and that cutoff. A 2×2 mesh moved three such energies by at most 2%, and six with large corrections by 1 to 22% (about 0.02 eV at most). 400 eV moved three on Si(100) by about 1%. These values haven't been checked against measurements.", "k_mesh": "1×1", "reaction": "O(surface) + 2 HF(g) → 2 F(surface) + H₂O(g)", "mean_from_the_starting_surface_eV": {"RPA": -0.14, "RPA+rSE": -0.5}, "doubts": ["rSE may overbind on a metal with an empty d shell: against 13 measured adsorptions on TiO₂ it did so by a mean 29% (0.23 eV), where the plain RPA erred by 8%."]}, "run_times": ["r²SCAN+rVV10 relaxation of the starting surface in our DFT code, with other functionals' single points (72 atoms): 564 s on 16 vCPUs (AMD EPYC).", "r²SCAN+rVV10 relaxations of a gas in our DFT code, with other functionals' single points, 4 runs (2 to 3 atoms): 143 to 1,851 s each on 8 vCPUs (AMD EPYC).", "relaxations with the treatment undone, on the learned potential PET-MAD-S (1.6): 83 s on 16 vCPUs (Intel Xeon 6975P-C).", "HSE06 single points in our DFT code, from r²SCAN+rVV10's states (72 atoms): 723 s on 32 vCPUs (AMD EPYC 9755).", "basin hopping on the learned potentials PET-MAD-XS and PET-MAD-S (1.6), 4 runs (81 atoms): 2,784 to 3,641 s each on 16 vCPUs (AMD EPYC).", "random changes to structures, with no calculation: 8 s on 4 vCPUs (AMD EPYC).", "relaxations with a learned potential, and not DFT, 5 runs (81 atoms): 2 to 32 s each on one shared H100.", "r²SCAN+rVV10 relaxations of a coverage's candidates in our DFT code, with other functionals' single points (81 atoms): 4,125 s on 16 vCPUs (Intel Xeon).", "HSE06 single points in our DFT code, from r²SCAN+rVV10's states (81 atoms): 35 s on one H100.", "the RPA on PBEsol's orbitals, in our DFT code, 3 runs (3 to 81 atoms): 14 to 83 s each on one H100.", "the RPA on PBEsol's orbitals, in our DFT code (2 atoms): 10 s on one H200."]}